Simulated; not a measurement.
{"formula": "NaCu3MnSe4", "space_group": "P-43m", "property": "magnetocrystalline anisotropy and orbital moments", "method": {"name": "r²SCAN with spin–orbit coupling, by second variation with a local stand-in for r²SCAN's exchange–correlation kernel in the spins' response", "program": "dft", "known_error": "We haven't tested its orbital moments against measurements."}, "notes": ["Orbital moments are means over a site's atoms, within atomic spheres, in second variation, and positive where parallel to the atom's spin.", "The finest k-mesh has 256 points, with 115 empty bands and a smearing of 0.1 eV.", "The remaining notes are on the crystal's structure and ground state.", "r²SCAN can give a metal moments that are too large, or that the real one lacks, and can choose the wrong order."], "caution": "The crystal's structure or ground state is in some doubt; see the notes after the results.", "values": {"anisotropy_constant_MJ_per_m3": null, "spin_magnetisation_T": 0.18, "orbital_moments_μB": {"spins along a": {"Cu": 0.009, "Mn": 0.026, "Se": 0.007}}}, "structure": {"cell": {"a": 5.833}, "sites": [["Na", "1a", 0, 0, 0], ["Cu", "3c", 0, 0.5, 0.5], ["Mn", "1b", 0.5, 0.5, 0.5], ["Se", "4e", 0.2665, 0.2665, 0.2665]], "relaxed_in": "r²SCAN", "starting_structure": "a calculated one from the Materials Project"}, "ground_state": {"method": "r²SCAN", "program": "dft", "energy_above_hull_meV_per_atom": 75, "magnetic_order": "ferromagnetic"}, "notes_on_the_results": {"notes": ["Spin–orbit coupling is added to the collinear state by second variation. In r²SCAN the spin moments within atomic spheres are Cu −0.13, Mn 3.44, Se −0.07 μB.", "The crystal and its order are cubic, so to second order in the coupling no direction is favoured. The fourth-order constant that is left isn't calculated. In a metal it is usually some hundredths of a MJ/m³, but can be much more where an atom has a large orbital moment.", "The remaining notes are on the crystal's structure and ground state.", "The Mn ions lie on a symmetry axis and, by a rough count from the net moment, may have their d level partly filled. Uniform strains that split it led to no clearly lower state, but no run started from a Jahn–Teller distortion that alternates from ion to ion. So r²SCAN could have missed a gap that needs such a distortion, or an order of the orbitals or charges."]}, "run_times": {"this_property": ["r²SCAN single point with force-theorem magnetic anisotropy (9 atoms, 256 k-points, spin-polarised): 2.0 min on 4 vCPUs (Intel Xeon)."]}}